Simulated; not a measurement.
{"formula": "Ge4SeS3", "space_group": "P-1", "property": "core-level shift in X-ray photoemission", "of": {"line": "S 2p", "reference": "2H-TaS₂, in space group 194"}, "method": {"name": "r²SCAN without spin–orbit coupling, with a core electron taken out of one atom in a supercell of 64 atoms, and the valence electrons relaxed (ΔSCF). Our own script subtracts the reference crystal's result", "program": "VASP 6.6.1, with our DFT code and pydefect 0.10.1 for a charged supercell's images", "known_error": "In our tests on 31 lines of mostly covalent crystals with a gap and no oxygen or halogen, it missed the measured shifts by 0.3 eV on average, usually too high, and by about 0.9 in diamond, AlN and ZnS, while in ionic oxides most shifts were about 1 eV too high."}, "notes": ["The hole leaves the supercell charged. The screening part includes a correction of +0.17 eV for its periodic images, with the electrons' permittivity of 10.9 to 11.7 that our DFT code gives in r²SCAN.", "Counted from the valence band's top, as the known error's measurements of such crystals are too, a shift tells as much of that top as of the atom's charge. Counted from the Fermi level, as most spectra are, the line would lie higher by up to that top's real distance from the conduction band. The top is r²SCAN's, whose error differs between kinds of state, so a small shift between two crystals with unlike tops may be the functional's.", "The sites of S are numbered as the structure lists them, and a value without a site is the mean over its atoms.", "A positive shift is a higher binding energy than the reference's. The initial-state part is from the level's depth in the ground state, and the screening part is positive where the hole is screened less well than in the reference. Satellites, vibrations and surfaces are left out.", "The level's depth is from the crystal's own cell, and the screening part from two runs of the supercell with the same settings, with the hole and without. There the hole's atom is a species of its own, and the others may have softer PAW files.", "The reference was calculated at its measured structure.", "The remaining notes are on the crystal's structure and ground state.", "The gap in r²SCAN+rVV10 is typically 20 to 30% too narrow, by our tests."], "values": {"binding_energy_from_the_valence_band_top_eV": 161.49, "binding_energy_shift_eV": 0.68, "initial_state_part_eV": 0.58, "screening_part_eV": 0.1, "binding_energy_from_the_valence_band_top_by_site_eV": {"S1": 161.5, "S2": 161.49, "S3": 161.48}, "binding_energy_shift_by_site_eV": {"S1": 0.69, "S2": 0.68, "S3": 0.67}, "initial_state_part_by_site_eV": {"S1": 0.58, "S2": 0.59, "S3": 0.57}, "screening_part_by_site_eV": {"S1": 0.12, "S2": 0.09, "S3": 0.1}, "counted_from": "the valence band's top", "reference_counted_from": "the Fermi level"}, "structure": {"cell": {"a": 5.772, "b": 5.772, "c": 11.264, "alpha": 101.97, "beta": 101.65, "gamma": 101.43}, "sites": [["Ge", "2i", 0.114, 0.2517, 0.117], ["Ge", "2i", 0.2436, 0.624, 0.6295], ["Ge", "2i", 0.2426, 0.8628, 0.3712], ["Ge", "2i", 0.3783, 0.2492, 0.8776], ["Se", "2i", 0.2989, 0.2984, 0.3498], ["S", "2i", 0.194, 0.2135, 0.6569], ["S", "2i", 0.2077, 0.6945, 0.1495], ["S", "2i", 0.2967, 0.8087, 0.8512]], "relaxed_in": "r²SCAN+rVV10", "starting_structure": "an ordered model of a disordered alloy, made by putting other elements into a structure from the Materials Project or the Crystallography Open Database and relaxing it with the learned potential PET-OMat"}, "ground_state": {"method": "r²SCAN+rVV10", "program": "our DFT code", "energy_above_hull_meV_per_atom": 27, "magnetic_order": "none"}, "run_times": {"this_property": ["Our DFT code, r²SCAN DFPT permittivity and Born charges with their ground state (16 atoms, 64 k-points, 120-point k-mesh for the density and further k-points of its own for the field's response): 2.3 min on 16 vCPUs (AMD EPYC).", "pydefect, image-charge correction: 3 s on 4 vCPUs (AMD EPYC).", "Its runs, timed or not, include those on its reference."]}}